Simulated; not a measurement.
{"formula": "BaAg2SiSe4", "space_group": "I222", "property": "Seebeck coefficient against doping and temperature", "of": {"carriers": "electrons"}, "method": {"name": "Boltzmann equation at a constant relaxation time, on r²SCAN's bands with spin–orbit coupling and without rVV10", "program": "The DFT code and BoltzTraP2 26.3.1", "known_error": "In our tests on 18 doped crystals with gaps under 1 eV in r²SCAN, it missed 76 measured coefficients by 24 μV/K in the median, and nine in ten by under 100."}, "notes": ["BoltzTraP2 interpolated the bands from 169 k-points that symmetry leaves distinct, and misses further points near the edges by about 1 meV.", "Each mass is that of one parabolic band with as many electrons and the same conductivity or Seebeck coefficient. Those are of the electrons alone, and count the undoped crystal's own among them.", "The values without an axis are for grains of all orientations side by side.", "While one sign of carrier conducts, the coefficient depends on how the relaxation time changes with energy, and not on its length. The second set of values has scattering in proportion to the density of states, which in doped crystals missed measurements by more, nearly always falling short, and sometimes had the wrong sign.", "Doping only moves the Fermi level in the static crystal's bands, which is crude at 10²¹ per cm³. Phonon drag and polarons are left out, and whether the crystal can be so doped or so heated isn't calculated.", "The remaining notes are on the crystal's structure and ground state.", "r²SCAN+rVV10 puts Cu's and Ag's filled d levels too high, so such a compound's gap is typically 0.6 to 1.1 eV too narrow, and can close."], "caution": "Some of these results are doubtful; see the notes after them.", "values": {"net_doping_per_cm3": [1e+18, 1e+19, 1e+20, 1e+21], "seebeck_coefficient_microvolt_per_K": {"300 K": [-311, -135, -53, null], "600 K": [-411, -224, -102, null], "900 K": [-455, -296, -149, null]}, "seebeck_coefficient_with_scattering_by_density_of_states_microvolt_per_K": {"300 K": [-260, -94, 9, null], "600 K": [-344, -156, -14, null], "900 K": [-380, -206, -46, null]}, "seebeck_coefficient_by_axis_microvolt_per_K": {"a": {"300 K": [-312, -136, -49, null], "600 K": [-411, -223, -97, null], "900 K": [-456, -293, -144, null]}, "b": {"300 K": [-311, -134, -51, null], "600 K": [-410, -222, -99, null], "900 K": [-447, -293, -145, null]}, "c": {"300 K": [-310, -133, -64, null], "600 K": [-415, -229, -116, null], "900 K": [-465, -309, -164, null]}}, "conductivity_over_relaxation_time_1e18_per_ohm_m_s": {"300 K": [0.12, 1.2, 9.2, null], "600 K": [0.11, 1.1, 8.7, null], "900 K": [0.1, 0.94, 7.8, null]}, "conductivity_over_relaxation_time_by_axis_1e18_per_ohm_m_s": {"a": {"300 K": [0.17, 1.7, 13, null], "600 K": [0.16, 1.5, 12, null], "900 K": [0.15, 1.3, 11, null]}, "b": {"300 K": [0.12, 1.1, 8.6, null], "600 K": [0.11, 1.0, 8.1, null], "900 K": [0.097, 0.89, 7.3, null]}, "c": {"300 K": [0.072, 0.69, 5.8, null], "600 K": [0.066, 0.65, 5.7, null], "900 K": [0.064, 0.59, 5.3, null]}}, "undoped_seebeck_coefficient_microvolt_per_K": {"600 K": -163, "900 K": -106}, "undoped_seebeck_coefficient_with_scattering_by_density_of_states_microvolt_per_K": {"600 K": -360, "900 K": -214}, "undoped_seebeck_coefficient_by_axis_microvolt_per_K": {"a": {"600 K": -227, "900 K": -150}, "b": {"600 K": -104, "900 K": -56}, "c": {"600 K": -122, "900 K": -93}}, "undoped_conductivity_over_relaxation_time_1e18_per_ohm_m_s": {"600 K": 0.0015, "900 K": 0.031}, "undoped_conductivity_over_relaxation_time_by_axis_1e18_per_ohm_m_s": {"a": {"600 K": 0.002, "900 K": 0.042}, "b": {"600 K": 0.0015, "900 K": 0.032}, "c": {"600 K": 0.00093, "900 K": 0.02}}, "undoped_carriers_of_each_sign_per_cm3": {"600 K": 8100000000000000.0, "900 K": 1.9e+17}, "fermi_level_above_the_conduction_band_bottom_eV": {"300 K": [-0.03, 0.06, 0.26, null], "600 K": [-0.11, 0.02, 0.24, null], "900 K": [-0.23, -0.04, 0.2, null]}, "conductivity_mass_in_electron_masses": {"300 K": [0.24, 0.24, 0.31, null], "600 K": [0.26, 0.26, 0.32, null], "900 K": [0.29, 0.3, 0.36, null]}, "seebeck_mass_in_electron_masses": {"300 K": [0.24, 0.24, 0.39, null], "600 K": [0.26, 0.27, 0.4, null], "900 K": [0.32, 0.33, 0.43, null]}, "highest_power_factor_over_relaxation_time_1e10_W_per_m_K2_s": {"300 K": 2.9, "600 K": 10, "900 K": 20}, "doping_at_that_power_factor_per_cm3": {"300 K": 2e+20, "600 K": 2e+20, "900 K": 4e+20}, "seebeck_coefficient_at_that_power_factor_microvolt_per_K": {"300 K": -45, "600 K": -76, "900 K": -95}, "with_a_coefficient_of_at_least_100_microvolt_per_K": {"highest_power_factor_over_relaxation_time_1e10_W_per_m_K2_s": {"300 K": 2.1, "600 K": 9.1, "900 K": 20}, "doping_at_that_power_factor_per_cm3": {"300 K": 1e+19, "600 K": 1e+20, "900 K": 3e+20}, "seebeck_coefficient_at_that_power_factor_microvolt_per_K": {"300 K": -130, "600 K": -101, "900 K": -101}}, "gap_of_these_bands_eV": 0.76}, "structure": {"cell": {"a": 7.004, "b": 7.204, "c": 8.172}, "sites": [["Ag", "4i", 0, 0, 0.3116], ["Ba", "2b", 0.5, 0, 0], ["Si", "2d", 0, 0.5, 0], ["Se", "8k", 0.1869, 0.3115, 0.8436]], "relaxed_in": "r²SCAN+rVV10", "starting_structure": "a calculated one, made by putting other elements into a structure from the Materials Project or the Crystallography Open Database and relaxing it with the learned potential PET-OMat"}, "ground_state": {"method": "r²SCAN+rVV10", "program": "dft", "energy_above_hull_meV_per_atom": 0, "magnetic_order": "none"}, "notes_on_the_results": {"notes": ["The undoped crystal's own electrons and holes change the coefficient by 10 μV/K or more up to 10¹⁸ per cm³ at 900 K, and the second set's often at heavier doping and lower temperature too. Those values hang on the gap, and on giving electrons and holes the same relaxation time. r²SCAN usually makes a gap too narrow. HSE06 gives these bands a gap of 1.23 eV.", "The bands have a gap of 0.76 eV, against a gap of 0.76 eV without spin–orbit coupling.", "Within 0.3 eV of their bottom, the conduction bands have minima at Γ (one valley) and at the zone-boundary point k = (0, 0, 1) (one valley, 0.23 eV higher). Here k is in the reciprocal axes of the conventional cell. Valleys with a barrier of under 15 meV between them count as one.", "The undoped values hang on the gap, and the coefficient above all on the assumption that electrons and holes have the same relaxation time. At 600 K they hold only for a perfect crystal, since a real one's defects can outnumber so few carriers. At 300 K the gap is too wide for the sums to give them.", "A null Seebeck coefficient at one doping is where the Fermi level would lie over 0.5 eV beyond the gap, which wasn't calculated.", "The highest power factor is sought among the dopings of 10¹⁷ to 10²¹ per cm³ that give the coefficient the carriers' own sign, and leave the Fermi level within 0.5 eV of the gap. At 300, 600 and 900 K its coefficient is under 100 μV/K in size, so the carriers' own conduction of heat would leave a poor thermoelectric."]}, "run_times": {"this_property": ["r²SCAN single point, 2 runs (8 atoms): 10 s (4×4×4 k-mesh) and 18 s (192 k-points) on 4 vCPUs (AMD EPYC).", "r²SCAN single point with band energies, 2 runs (8 atoms, 108 k-points): 11 s (bands at 8 k-points) and 34 s (bands at 102 k-points) on 4 vCPUs (AMD EPYC).", "r²SCAN+SOC single point with band energies, 4 runs (8 atoms, 96 k-points): from 22 s (bands at 25 k-points) to 53 s (bands at 78 k-points) on 16 vCPUs (Intel Xeon), summing to 2.5 min.", "BoltzTraP2, band interpolation and Boltzmann transport (8 atoms, 6 bands, 169 irreducible k-points): 8 s on 4 vCPUs (AMD EPYC).", "BoltzTraP2, band interpolation and search for valleys (8 atoms, 6 bands, 169 irreducible k-points): 9 s on 4 vCPUs (AMD EPYC).", "Together these used 46 vCPU-minutes."]}}